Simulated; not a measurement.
{"formula": "Fe3V2W(PO4)6", "space_group": "R3", "property": "orbital make-up of the electronic states", "method": {"name": "r²SCAN+U (U = 2.5 eV on Fe, 1 eV on V and 3 eV on W), with Löwdin's projections of the states", "program": "our DFT code", "known_error": "In our tests on eleven compounds of Cr to Ni, VASP's U, which acts on other orbitals than our DFT code's, gave the d states 1 to 9 points more of the valence edge, in one made the lowest empty state another band's, and moved the d states' centre up by up to 0.4 eV and the anion's p down by up to 0.6 in the five where those were compared, while another choice of orbitals often changes a share by 10 to 60% of itself."}, "notes": ["Our DFT code projects the states on free atoms' orbitals, made orthogonal by Löwdin's method, and our own script averages over energy, so counts and shares are approximate.", "A shell's centre is the mean energy of the middle 80% of its filled states, over all its element's atoms, and its marks are the means around their 10% and 90% points. Its count includes its share of the bonds, so a formally empty shell has one too.", "What a shell has below the lowest energy that is counted, as in the 2s bands of N, O and F, is left out, so its count can be short.", "Energies are from the valence-band top, and states are counted down to −12 eV. A shell may have gaps between its marks, so its centre is a mean and needn't be a level. Weight in a distant band can pull a mark far out, and the centre too.", "The U lowers the filled states of the shell that it acts on and raises the empty ones, so these figures depend on its size.", "The shares of the highest filled and the lowest empty state are means over any states that are degenerate with them. Those within 0.3 eV can differ, since a flatter band nearby can outweigh that state.", "The rest of the states lies in shells that aren't named, such as most elements' outer s, or in no orbital, as between the atoms. Most metals' empty p shells aren't projected on, so their neighbours' counts and shares take in part of that weight.", "These states are calculated without spin–orbit coupling, which would split W 5d.", "The remaining notes are on the crystal's structure and ground state.", "The gap in r²SCAN+U may be too narrow, but a U on Mo or W can also open a gap in a crystal that is really a metal.", "The magnetic orders were compared without spin–orbit coupling, which is strong on W, and can change which is lowest.", "r²SCAN+U can choose the wrong magnetic order, or give one to a crystal that really has none."], "caution": "The crystal's structure or ground state is in some doubt; see the notes after the results.", "values": {"filled_shells": {"Fe 3d": {"electrons_per_atom": 5.6, "centre_eV": -7.5, "lower_mark_eV": -9.6, "upper_mark_eV": -3.6}, "V 3d": {"electrons_per_atom": 3.4, "centre_eV": -0.88, "lower_mark_eV": -5.8, "upper_mark_eV": 0.0}, "W 5d": {"electrons_per_atom": 3.3, "centre_eV": -6.3, "lower_mark_eV": -10.6, "upper_mark_eV": -1.2}, "P 3p": {"electrons_per_atom": 1.0, "centre_eV": -7.36, "lower_mark_eV": -9.3, "upper_mark_eV": -4.4}, "O 2p": {"electrons_per_atom": 5.1, "centre_eV": -5.18, "lower_mark_eV": -9.1, "upper_mark_eV": -2.7}}, "shares_within_0.3_eV_of_the_valence_band_top_percent": {"V 3d": 86, "O 2p": 7, "Fe 3d": 4, "the rest": 2}, "shares_within_0.3_eV_of_the_conduction_band_bottom_percent": {"Fe 3d": 75, "W 5d": 11, "O 2p": 10, "V 3d": 2, "P 3p": 1, "the rest": 2}, "shares_of_the_highest_filled_state_percent": {"V 3d": 88, "O 2p": 9, "Fe 3d": 2, "the rest": 1}, "shares_of_the_lowest_empty_state_percent": {"Fe 3d": 69, "W 5d": 17, "O 2p": 9, "P 3p": 2, "V 3d": 1, "the rest": 3}, "other_spins_edge_below_the_valence_band_top_eV": 0.35, "other_spins_edge_above_the_conduction_band_bottom_eV": 0.19, "top_and_bottom_have_opposite_spins": false}, "structure": {"cell": {"a": 8.618, "c": 20.6}, "sites": [["Fe", "3a", 0, 0, 0], ["Fe", "3a", 0, 0, 0.2128], ["Fe", "3a", 0, 0, 0.4996], ["V", "3a", 0, 0, 0.3567], ["V", "3a", 0, 0, 0.8572], ["W", "3a", 0, 0, 0.7128], ["P", "9b", 0.005, 0.7113, 0.1054], ["P", "9b", 0.0365, 0.3689, 0.271], ["O", "9b", 0.0095, 0.198, 0.667], ["O", "9b", 0.0134, 0.8318, 0.7772], ["O", "9b", 0.0203, 0.1856, 0.2824], ["O", "9b", 0.1366, 0.668, 0.8338], ["O", "9b", 0.1413, 0.6741, 0.711], ["O", "9b", 0.1439, 0.4665, 0.2123], ["O", "9b", 0.1665, 0.4827, 0.5982], ["O", "9b", 0.1673, 0.6843, 0.0983]], "relaxed_in": "r²SCAN+U (U = 2.5 eV on Fe, 1 eV on V and 3 eV on W)", "starting_structure": "a calculated one from the Alexandria database"}, "ground_state": {"method": "r²SCAN+U", "program": "our DFT code", "energy_above_hull_meV_per_atom": 61, "magnetic_order": "ferrimagnetic"}, "notes_on_the_results": {"notes": ["The remaining notes are on the crystal's structure and ground state.", "The electrons with a U may settle in several states, and this is the lowest that a search found in this cell.", "The ground state's band edges weren't searched for again with spin–orbit coupling, so its gap with that may be too wide."]}, "run_times": {"this_property": ["Our DFT code, r²SCAN+U single point with density of states (36 atoms, 4×4×4 k-mesh, 8×8×8 k-mesh for the density of states, spin-polarised): 4.0 min on 16 vCPUs (AMD EPYC)."]}}